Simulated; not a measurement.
{"formula": "Sr6ScCr(BO3)6", "space_group": "R-3", "property": "magnetic ground state among collinear orders", "method": {"name": "r²SCAN+U (U = 1 eV on Cr)", "program": "dft", "known_error": "On oxides and halides with a U in our tests, it told rightly whether a magnet has a net moment or is an antiferromagnet in 158 of 184, missed measured ordered moments by 0.3 μB on average, and gave an order to 10 of 11 that really have none."}, "notes": ["The moments are spins alone, and a site's is that within a sphere whose radius is about 0.4 of its atom's shortest bond.", "In our tests on oxides, the gap in r²SCAN with a U missed measured ones by 0.5 eV on average, and was about as often too wide as too narrow."], "caution": "Some of these results are doubtful; see the notes after them.", "values": {"magnetic_order": "ferromagnetic", "kind_of_order_is_decided_in_this_method": false, "net_moment_μB_per_formula_unit": 3.0, "magnetisation_T": 0.092, "site_moments_μB": {"Cr": 2.44}}, "structure": {"cell": {"a": 12.069, "c": 9.061}, "sites": [["Sr", "18f", 0.0409, 0.4722, 0.3053], ["Sc", "3a", 0, 0, 0], ["Cr", "3b", 0, 0, 0.5], ["B", "18f", 0.0559, 0.1887, 0.236], ["O", "18f", 0.0093, 0.2645, 0.1874], ["O", "18f", 0.0294, 0.8767, 0.1425], ["O", "18f", 0.0462, 0.1575, 0.3845]], "relaxed_in": "r²SCAN+U (U = 1 eV on Cr)", "starting_structure": "a calculated one from the Materials Cloud three-dimensional crystals database, as copied in the data set Massive Atomic Diversity"}, "ground_state": {"method": "r²SCAN+U", "program": "dft", "energy_above_hull_meV_per_atom": 0}, "notes_on_the_results": {"notes": ["The magnetic order is undecided, since the lowest states are too close to rank with confidence. One of them has opposed spins and no net moment, and the values are for another. The spins lie 7.6 Å or more apart and hardly couple, so they would be paramagnetic at all but the lowest temperatures.", "This is the lowest state found from five collinear starts. With the full k-points, and relaxed only where that promised a gain, the best other state, in which the share of Cr–Cr pairs that are opposed is 2/3 at 7.59 Å, lies within 0.1 meV per Cr of it."]}}